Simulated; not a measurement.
{"formula": "Mg2Pd2Sn", "space_group": "Immm", "property": "Bader charges", "method": {"name": "r²SCAN, with Bader's analysis of the density", "program": "our DFT code", "known_error": "In our tests on over 100 crystals, our DFT code's and VASP's mean charges of an element differed by 0.01 e in the median, and by about 0.3 e at most, in perchlorates, where our DFT code's match a calculation with all the electrons."}, "notes": ["A Bader charge is not an oxidation state: in a salt it's usually smaller, and in an alloy it also counts how the atoms share the space.", "Our own script averages the atoms' charges, and gives any maximum of the density on a bond between two like atoms of a non-metal or metalloid to those atoms.", "Electrons between the atoms, as in an electride, count as an atom's unless the density has a maximum there.", "The values leave out spin–orbit coupling."], "structure": {"cell": {"a": 4.381, "b": 5.612, "c": 7.603}, "sites": [["Mg", "4i", 0, 0, 0.3078], ["Pd", "4g", 0, 0.2629, 0], ["Sn", "2b", 0, 0.5, 0.5]], "relaxed_in": "r²SCAN", "starting_structure": "a guess, made by putting other elements into a known structure and scaling its cell"}, "values": {"mean_charges_e": {"Mg": 1.58, "Pd": -1.48, "Sn": -0.2}, "mean_basin_volumes_Å3": {"Mg": 6.5, "Pd": 27.2, "Sn": 26.0}}, "ground_state": {"method": "r²SCAN", "program": "our DFT code", "energy_above_hull_meV_per_atom": 90, "magnetic_order": "none"}, "notes_on_the_results": {"notes": ["The remaining notes are on the crystal's structure and ground state.", "Another structure of this formula, one from Alexandria in space group P4/mbm, lies 26 meV per atom below the crystal."]}, "run_times": {"this_property": ["Our DFT code, r²SCAN single point with Bader charges (5 atoms, 1,152 k-points): 44 s on 4 vCPUs (Intel Xeon)."]}}